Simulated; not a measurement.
{"step": "Al(N(CH3)3)* → Al* + N(CH3)3*", "face": "Co(0001)", "about": "Part of a network of reactions for the thermal atomic layer deposition of Co on itself. The slab was cut from the crystal at rev-vdW-DF2's lattice (a = 2.478, c = 4.003 Å), and is 6.0 Å thick, with its lowest 50% of atoms held. It's a magnet in rev-vdW-DF2, with up to 1.7 μB on an atom, and the learned potentials that proposed its structures take no spin. In rev-vdW-DF2's tests of this slab with Cl, CO and an adatom, a finer k-mesh than the energies' moved an energy of adsorption by up to 0.02 eV (1.2%), a wider cell (where the site was the same) by 0.01 eV (0.7%), and more held layers by 0.02 eV (0.9%), where the percentages are of those energies' mean size. r²SCAN+rVV10 makes the clean slab a stronger magnet than rev-vdW-DF2 does (1.80 μB an atom against 1.67), and can stand apart on it: counted from CH₄ and H₂, it puts a C atom 0.67 eV higher, against at most 0.13 on the pure metals without spin.", "method": "Plane-wave PAW DFT in our DFT code. rev-vdW-DF2 made the structures and vibrations, from starts that learned potentials proposed, and r²SCAN+rVV10, optB88-vdW and RPBE are single points on those structures. optB88-vdW is close kin to rev-vdW-DF2, so their agreement shows little, and RPBE has no dispersion, so it binds large fragments too weakly. A star marks what is adsorbed. Each fragment is alone in its cell on a clean face, where a film that grows is crowded and rough. Energies are electronic, with no zero-point energy unless they say so. The slab is Co64, with its lowest 32 atoms held, in a cell of 0.85 nm² by 25 Å, with a dipole correction. Its k-mesh is 2×2 shifted for structures and 3×3 shifted for energies, which are extrapolated from a Gaussian smearing of 0.2 eV. Each energy had a search for lower electronic states. rev-vdW-DF2's also tested for a magnet, and the other methods have spin only where it found one. Wavenumbers are with the slab held still, so by the reduced mass the stretch of a bond to one of its atoms is too low, by up to about half where that atom is much the lighter. Reactants and products are each at their lowest found, and apart, from runs that aren't among those timed here. Atoms count as bonded within 1.22 times the sum of their covalent radii plus 0.1 Å, and hollows of different stacking aren't told apart.", "search": "The learned potential PET-MAD began 18 scans and 40 guesses with the bonds half made, and refined the lowest, which it also tried at 24 other places. Another learned potential climbed from 32 copies of the lowest tops. DFT tried 4 of the lowest paths, and a lower one may exist. Moves between sites and conformers are taken to be faster than the step. One calculator jumped between all these structures, which is the likely cause of any warning on its trajectory's energy.", "known_errors": ["Against 15 barriers of small molecules on Ru, Rh, Ir and NiAl, derived from measurements (three are those of functionals that match molecular beams, one of them RPBE), the mean absolute error was 0.41 eV (46% of the mean size) in rev-vdW-DF2, 0.50 (55%) in r²SCAN+rVV10, 0.35 (39%) in optB88-vdW and 0.16 (18%) in RPBE. On average rev-vdW-DF2 put the 7 from the gas 0.56 eV (77%) too low, the 5 splittings on the surface 0.29 eV (31%) too low and the 3 recombinations 0.28 eV (22%) too high. In rev-vdW-DF2, 29 differences between them of over 0.2 eV (0.87 on average) were 58% off, and 86% had the right sign. So rev-vdW-DF2 missed our pass mark (0.2 eV and 25%, with differences under 50% off and 85% right in sign). RPBE met it. Trends between faces are barely tested. No measured case had a halogen, a precursor or a large ligand, or was on Mo or a silicide.", "In all 26 whole reactions that were checked against tabulated enthalpies (of metal halides, carbonyls and RuO₄), all four methods put the way from the gaseous precursor to the film too far uphill, by a mean 1.6 to 1.9 eV a molecule (47% to 57% of the mean size). Their spread doesn't show this error, and how it's shared among the steps is unknown.", "A random 162 steps were searched again on PET-MAD alone, about three times as hard and from another seed. In rev-vdW-DF2 its top was over 0.1 eV lower (about 14% of a typical barrier) in 24, and that much higher in 11. Only 10 of the lower ones were converged saddles that lead to the products, and those were at most 0.5 eV lower.", "As a test of the program alone, VASP made r²SCAN+rVV10 single points on the same structures for 1099 steps of smaller fragments without spin. Its barriers differed from our DFT code's by a mean 0.004 eV (0.6% of their mean size), and by at most 0.03."], "outcome": "The top is a saddle that was converged on DFT's forces, with a negative curvature along its mode. DFT relaxations from its two sides gave the structures before and after it. Those could stop at 0.05 eV/Å, so either may be a shelf and no true minimum.", "top_above_the_reactants_eV": {"rev-vdW-DF2": 0.94, "r²SCAN+rVV10": 1.07, "optB88-vdW": 0.89, "RPBE": 1.02, "range": "0.18 eV, 18% of their mean size (0.18 eV without RPBE)"}, "reaction_energy_eV": {"rev-vdW-DF2": 0.38, "r²SCAN+rVV10": 0.41, "optB88-vdW": 0.35, "RPBE": 0.89, "range": "0.54 eV, 106% of their mean size (0.06 eV without RPBE)", "signs": "agree"}, "rates": {"about": "By transition-state theory, at kT/h over the highest in free energy of the top and the two sides, with no tunnelling, diffusion or count of equivalent paths. Where two fragments meet, a constant is per site, and is to be multiplied by both coverages. The adsorbate's atoms vibrate harmonically on a rigid slab, with imaginary modes and those under 50 cm⁻¹ raised to that, which understates the entropy of what is loosely bound.", "°C": [200, 300, 400], "forward": {"rev-vdW-DF2_zero_point_change_to_the_top_eV": -0.08, "rev-vdW-DF2_prefactor_over_the_top_at_300_°C_per_s": "1.9e+13", "log10_rate_constant_per_s": {"rev-vdW-DF2": [4.1, 5.7, 6.9], "r²SCAN+rVV10": [2.7, 4.6, 5.9], "optB88-vdW": [4.6, 6.2, 7.3], "RPBE": [3.3, 5.1, 6.3], "range": [1.9, 1.6, 1.4], "range_without_RPBE": [1.9, 1.6, 1.4]}}, "backward": {"rev-vdW-DF2_zero_point_change_to_the_top_eV": -0.05, "rev-vdW-DF2_prefactor_over_the_top_at_300_°C_per_s": "3.5e+13", "log10_rate_constant_per_s": {"rev-vdW-DF2": [8.0, 9.0, 9.7], "r²SCAN+rVV10": [7.0, 8.2, 9.0], "optB88-vdW": [8.2, 9.2, 9.9], "RPBE": [12.7, 12.9, 13.0], "range": [5.7, 4.7, 4.0], "range_without_RPBE": [1.2, 1.0, 0.9]}}}, "in_rev-vdW-DF2": {"apart": {"Al(N(CH3)3)*": "Al to 3 Co", "Al*": "Al to 3 Co", "N(CH3)3*": "N to 1 Co"}, "along_the_path": {"before": {"eV_against_the_top_on_the_structures_mesh": -0.94, "parting_Al1–N6_Å": 2.04, "bonded": "Al to 3 Co"}, "top": {"eV_against_the_top_on_the_structures_mesh": 0.0, "parting_Al1–N6_Å": 3.48, "bonded": "Al to 3 Co"}, "after": {"eV_against_the_top_on_the_structures_mesh": -0.06, "parting_Al1–N6_Å": 4.0, "bonded": "Al to 3 Co"}}, "at_the_top": {"bonds_to_the_slab_Å": {"Al1–Co(s)": [2.35, 2.35, 2.46]}, "own_bonds_Å": {"C2–N6": 1.46, "N6–C7": 1.46, "N6–C11": 1.46}, "bader_charge_e": 0.88, "bader_charges_e": {"Al1": 0.91, "C2": 0.33, "N6": -0.97, "C7": 0.33, "C11": 0.33}, "work_function_eV": {"clean": 5.21, "with_it": 4.16}, "d_band_centre_of_the_bonded_atoms_when_clean_eV": -1.39, "moment_of_the_cell_μB": {"clean": 106.89, "with_it": 105.89}, "largest_move_of_a_slab_atom_Å": 0.07, "wavenumbers_cm-1": "48i 44 51 56 81 98 105 138 259 271 283 284 371 416 418 818 1021 1022 1028 1074 1076 1158 1248 1256 1380 1382 1407 1413 1419 1424 1435 1444 1454 2814 2815 2827 2917 2921 2946 2991 2991 2992", "structure_Å": "Al1 0.00 0.00 1.85; C2 1.22 -3.94 3.42; H3 1.30 -4.53 4.36; H4 1.20 -4.65 2.58; H5 2.11 -3.31 3.32; N6 0.01 -3.12 3.39; C7 -1.19 -3.94 3.42; H8 -1.28 -4.52 4.37; H9 -1.17 -4.66 2.59; H10 -2.08 -3.31 3.31; C11 0.01 -2.17 4.49; H12 0.91 -1.53 4.44; H13 -0.88 -1.53 4.44; H14 0.01 -2.67 5.49; Co(s) -1.30 -0.56 -0.02; Co(s) 1.30 -0.56 -0.02; Co(s) 0.00 1.63 0.02"}}, "run_times": ["a search for a fragment's poses with the learned potential PET-MAD (78 atoms): 733 s on 16 vCPUs (Intel Xeon).", "a search for a step's saddles with the learned potential PET-MAD (78 atoms): 1,261 s on 16 vCPUs (Intel Xeon).", "rev-vdW-DF2 search for a saddle and its ends in our DFT code, with the learned potential PET-MAD choosing the steps, 2 runs (78 atoms): 561 to 2,291 s each on 16 vCPUs (AMD EPYC, Intel Xeon).", "rev-vdW-DF2 relaxation of a slab in our DFT code (64 atoms): 82 s on 16 vCPUs (Intel Xeon).", "rev-vdW-DF2 single point on a slab in our DFT code, with a search for lower electronic states, 3 runs (64 to 78 atoms): 125 to 431 s each on 16 vCPUs (AMD EPYC, Intel Xeon).", "r²SCAN+rVV10 single point on a slab in our DFT code, with a search for lower electronic states, 2 runs (64 to 78 atoms): 301 to 964 s each on 16 vCPUs (AMD EPYC, Intel Xeon).", "optB88-vdW single point on a slab in our DFT code, with a search for lower electronic states, 2 runs (64 to 78 atoms): 136 to 533 s each on 16 vCPUs (AMD EPYC, Intel Xeon).", "RPBE single point on a slab in our DFT code, with a search for lower electronic states, 2 runs (64 to 78 atoms): 103 to 242 s each on 16 vCPUs (AMD EPYC, Intel Xeon).", "searches for saddles and their ends with a learned potential, and not DFT (78 atoms): 42 s on one shared H100.", "rev-vdW-DF2 force constants of an adsorbate by finite differences in our DFT code, 3 runs (78 atoms): 509 to 1,276 s each on 16 vCPUs (AMD EPYC, Intel Xeon)."]}